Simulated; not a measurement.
{"formula": "Fe2Ti3W(PO4)6", "space_group": "P1", "property": "orbital make-up of the electronic states", "method": {"name": "r²SCAN+U (U = 2.5 eV on Fe, 1.4 eV on Ti and 3 eV on W), with Löwdin's projections of the states", "program": "our DFT code", "known_error": "In our tests on eleven compounds of Cr to Ni, VASP's U, which acts on other orbitals than our DFT code's, gave the d states 1 to 9 points more of the valence edge, in one made the lowest empty state another band's, and moved the d states' centre up by up to 0.4 eV and the anion's p down by up to 0.6 in the five where those were compared, while another choice of orbitals often changes a share by 10 to 60% of itself."}, "notes": ["Our DFT code projects the states on free atoms' orbitals, made orthogonal by Löwdin's method, and our own script averages over energy, so counts and shares are approximate.", "A shell's centre is the mean energy of the middle 80% of its filled states, over all its element's atoms, and its marks are the means around their 10% and 90% points. Its count includes its share of the bonds, so a formally empty shell has one too.", "What a shell has below the lowest energy that is counted, as in the 2s bands of N, O and F, is left out, so its count can be short.", "Energies are from the valence-band top, and states are counted down to −12 eV. A shell may have gaps between its marks, so its centre is a mean and needn't be a level. Weight in a distant band can pull a mark far out, and the centre too.", "The U lowers the filled states of the shell that it acts on and raises the empty ones, so these figures depend on its size.", "The shares of the highest filled and the lowest empty state are means over any states that are degenerate with them. Those within 0.3 eV can differ, since a flatter band nearby can outweigh that state.", "The rest of the states lies in shells that aren't named, such as most elements' outer s, or in no orbital, as between the atoms. Most metals' empty p shells aren't projected on, so their neighbours' counts and shares take in part of that weight.", "These states are calculated without spin–orbit coupling, which would split W 5d.", "The remaining notes are on the crystal's structure and ground state.", "The gap in r²SCAN+U may be too narrow, but a U on Mo or W can also open a gap in a crystal that is really a metal.", "The magnetic orders were compared without spin–orbit coupling, which is strong on W, and can change which is lowest.", "r²SCAN+U can choose the wrong magnetic order, or give one to a crystal that really has none.", "With a U, an order of the d orbitals can distort a crystal far more than it really does."], "caution": "The crystal's structure or ground state is in some doubt; see the notes after the results.", "values": {"filled_shells": {"Fe 3d": {"electrons_per_atom": 6.2, "centre_eV": -4.65, "lower_mark_eV": -7.2, "upper_mark_eV": -1.7}, "Ti 3d": {"electrons_per_atom": 1.9, "centre_eV": -5.56, "lower_mark_eV": -9.4, "upper_mark_eV": -0.5}, "W 5d": {"electrons_per_atom": 3.9, "centre_eV": -3.05, "lower_mark_eV": -8.4, "upper_mark_eV": -0.3}, "P 3p": {"electrons_per_atom": 1.0, "centre_eV": -7.66, "lower_mark_eV": -8.9, "upper_mark_eV": -4.8}, "O 2p": {"electrons_per_atom": 5.0, "centre_eV": -5.43, "lower_mark_eV": -9.0, "upper_mark_eV": -3.0}}, "shares_within_0.3_eV_of_the_valence_band_top_percent": {"W 5d": 38, "Ti 3d": 34, "O 2p": 22, "P 3p": 2, "Fe 3d": 2, "the rest": 3}, "shares_within_0.3_eV_of_the_conduction_band_bottom_percent": {"Ti 3d": 81, "O 2p": 13, "P 3p": 2, "Fe 3d": 1, "the rest": 4}, "shares_of_the_highest_filled_state_percent": {"Ti 3d": 80, "O 2p": 11, "W 5d": 3, "Fe 3d": 2, "P 3p": 1, "the rest": 4}, "shares_of_the_lowest_empty_state_percent": {"Ti 3d": 78, "O 2p": 12, "Fe 3d": 4, "W 5d": 1, "the rest": 5}, "other_spins_edge_below_the_valence_band_top_eV": 2.49, "other_spins_edge_above_the_conduction_band_bottom_eV": 0.13, "top_and_bottom_have_opposite_spins": false}, "structure": {"cell": {"a": 8.489, "b": 8.571, "c": 8.576, "alpha": 60.68, "beta": 60.95, "gamma": 60.83}, "sites": [["Fe", "1a", 0, 0, 0], ["Fe", "1a", 0.496, 0.4954, 0.497], ["Ti", "1a", 0.1392, 0.1398, 0.1394], ["Ti", "1a", 0.3519, 0.3488, 0.3505], ["Ti", "1a", 0.6425, 0.6435, 0.6447], ["W", "1a", 0.8591, 0.8575, 0.86], ["P", "1a", 0.0479, 0.4542, 0.7437], ["P", "1a", 0.2532, 0.9496, 0.5371], ["P", "1a", 0.4513, 0.7436, 0.045], ["P", "1a", 0.5388, 0.2518, 0.9516], ["P", "1a", 0.7455, 0.0441, 0.4535], ["P", "1a", 0.9478, 0.5341, 0.2549], ["O", "1a", 0.0233, 0.6092, 0.7971], ["O", "1a", 0.0516, 0.264, 0.9047], ["O", "1a", 0.0988, 0.9475, 0.7312], ["O", "1a", 0.1063, 0.4744, 0.3315], ["O", "1a", 0.185, 0.9839, 0.3867], ["O", "1a", 0.2441, 0.4264, 0.5836], ["O", "1a", 0.259, 0.9052, 0.0487], ["O", "1a", 0.329, 0.107, 0.4797], ["O", "1a", 0.3898, 0.181, 0.9851], ["O", "1a", 0.4128, 0.754, 0.5606], ["O", "1a", 0.4231, 0.5827, 0.2379], ["O", "1a", 0.4801, 0.3252, 0.1099], ["O", "1a", 0.507, 0.6789, 0.8803], ["O", "1a", 0.5588, 0.4125, 0.7584], ["O", "1a", 0.5853, 0.2392, 0.4235], ["O", "1a", 0.6063, 0.7982, 0.0222], ["O", "1a", 0.6791, 0.8798, 0.5076], ["O", "1a", 0.7359, 0.097, 0.9497], ["O", "1a", 0.7513, 0.5546, 0.4145], ["O", "1a", 0.7995, 0.0191, 0.6088], ["O", "1a", 0.8831, 0.5086, 0.6765], ["O", "1a", 0.9061, 0.0496, 0.2629], ["O", "1a", 0.9469, 0.7285, 0.1009], ["O", "1a", 0.9818, 0.3856, 0.1852]], "relaxed_in": "r²SCAN+U (U = 2.5 eV on Fe, 1.4 eV on Ti and 3 eV on W)", "starting_structure": "a calculated one from the Materials Project"}, "ground_state": {"method": "r²SCAN+U", "program": "our DFT code", "energy_above_hull_meV_per_atom": 22, "magnetic_order": "ferrimagnetic", "kind_of_order_is_decided_in_this_method": false}, "notes_on_the_results": {"notes": ["The remaining notes are on the crystal's structure and ground state.", "The crystal's structure is within 0.1 Å of space group R3.", "The crystal's relaxation began in space group R3 with 36 atoms in the primitive cell, and didn't keep that symmetry.", "The lowest calculated mixture of competing phases rests on the fitted energy of W, with which that metal's compounds are usually off by 0.1 eV for each of its atoms, and seldom by over 0.3. Alloys and other metal-rich compounds of W are left out in r²SCAN+U, and one of them might lower the mixture.", "The magnetic order is undecided, since the lowest states are too close to rank with confidence.", "The electrons with a U may settle in several states, and this is the lowest that a search found in this cell."]}, "run_times": {"this_property": ["Our DFT code, r²SCAN+U single point with density of states (36 atoms, 4×4×4 k-mesh, 8×8×8 k-mesh for the density of states, spin-polarised): 13 min on 16 vCPUs (AMD EPYC)."]}}